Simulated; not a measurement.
{"formula": "CuRuO(AsO4)", "space_group": "P-1", "property": "refractive index and optical absorption", "method": {"name": "r²SCAN by independent particles, moved to HSE06's gap, without excitons, local fields, phonons or spin–orbit coupling", "program": "dft", "known_error": "We have no test on magnets, and in our tests on 54 other crystals with direct gaps over 1.2 eV, it missed the refractive index measured below the gap by 3% on average."}, "notes": ["The onsets share the error of HSE06's gap. In our tests on 44 magnetic insulators of 3d metals, HSE06 missed the measured gap, mostly an edge of absorption, by 0.7 eV on average, and was usually too wide.", "The remaining notes are on the crystal's structure and ground state.", "r²SCAN binds monovalent Cu in oxides too weakly against divalent Cu and the metal, by about 0.1 eV for each Cu atom in our test against measurement. So it makes Cu₂O unstable against CuO and Cu, though the real one is stable.", "r²SCAN can choose the wrong magnetic order, or give one to a crystal that really has none."], "caution": "Some of these results are doubtful; see the notes after them.", "values": {"refractive_index_at_long_wavelengths": 2.83, "electronic_permittivity": 8.14, "refractive_index_at_589_nm": 3.11, "refractive_index_at_589_nm_by_polarisation": {"at 36° from b": 2.33, "at 55° from b": 2.92, "at 29° from c": 4.1}, "birefringence_at_long_wavelengths": 0.913, "birefringence_at_589_nm": 1.774, "abbe_number": null, "onset_of_direct_absorption_at_1_per_μm_eV": 1.6, "onset_above_band_gap_eV": 0.2, "onset_of_direct_absorption_at_10_per_μm_eV": 1.68, "direct_absorption_at_589_nm_per_μm": 37, "efficiency_of_an_ideal_solar_cell_0.5_μm_thick_by_direct_absorption_percent": 25.8}, "structure": {"cell": {"a": 5.203, "b": 5.445, "c": 7.129, "alpha": 104.15, "beta": 101.48, "gamma": 107.72}, "sites": [["Cu", "2i", 0.3466, 0.7347, 0.2732], ["Ru", "1a", 0, 0, 0], ["Ru", "1b", 0, 0, 0.5], ["As", "2i", 0.3107, 0.6706, 0.7647], ["O", "2i", 0.0051, 0.6288, 0.8314], ["O", "2i", 0.1009, 0.9269, 0.2489], ["O", "2i", 0.3245, 0.8763, 0.6161], ["O", "2i", 0.3257, 0.3726, 0.6262], ["O", "2i", 0.414, 0.2152, 0.0254]], "relaxed_in": "r²SCAN", "starting_structure": "a calculated one from the Alexandria database"}, "ground_state": {"method": "r²SCAN", "program": "dft", "energy_above_hull_meV_per_atom": 51, "magnetic_order": "antiferromagnetic", "kind_of_order_is_decided_in_this_method": false}, "notes_on_the_results": {"notes": ["Every transition is moved up by 1.25 eV, which makes the least direct gap 1.60 eV, as in HSE06. The band gap in HSE06 is 1.40 eV, and without phonons nothing is absorbed between the two.", "The transition across r²SCAN's least direct gap is weak: its Kane energy 2|p|²/m is 0.12 eV, as a mean over polarisations. No transition at that point up to 3.0 eV higher has a mean Kane energy of 1 eV. But absorption is strong just above that gap, so the transition across the least direct gap doesn't describe the edge.", "Some polarisation reaches 1 per μm at 1.60 eV, and at 1.73 eV all of them do, a spread of 0.13 eV. The first polarisation lies at 14° from b and the last at 37° from c, 89° apart.", "Up to 9 eV, the mean ε₂, smoothed by 0.1 eV, has 5 peaks, of which the lowest in energy and the most prominent are 11 at 2.0 eV, 11 at 2.6 eV, 3.2 at 4.3 eV and 4.5 at 7.7 eV.", "Light of 589 nm lies above the direct gap, so the index there is the real part of a complex one, which we haven't tested and which can change fast with the wavelength. The mean index doesn't rise from 656 nm to 486, where it is 3.88 and 2.77, so it has no Abbe number.", "The mean indices, the absorption, its onsets and the efficiency are from n and k averaged over the three principal polarisations, whose permittivities are the eigenvalues of the complex tensor. The electronic permittivity is the mean of those eigenvalues in the static limit, and so needn't be the mean index squared. At 589 nm the three polarisations have indices of 2.35, 2.91 and 4.08, and coefficients 4πk/λ of 85, 10 and 16 per μm. The principal polarisations aren't all linear here, so their indices differ from those of linear ones, which give the birefringence. The onsets that are given for single polarisations are for linear ones, which needn't be these. Where the polarisations differ much, a real film or powder can be far from their mean, depending on its grains' size and orientation. Strong transitions at lower photon energies push at least one polarisation's ε₁ near or below zero there. Local fields and those transitions' lifetimes would move and weaken that resonance, so the values at this wavelength are only rough.", "Sunlight (AM1.5G) offers 32.8 mA/cm² above the band gap of 1.40 eV, of which a film 500 nm thick on a mirror, with no reflection at its front, absorbs 25.5 by direct transitions. With only the radiative loss of a perfect absorber with that gap, a film's efficiency would be 25.8%. That is as uncertain as the absorption near the edge.", "The shift exceeds the gap that it corrects, so the strength of the absorption near the edge is uncertain. Where that absorption is strong, the index is uncertain too, even at long wavelengths. In a magnet one shift for all transitions is crude, and those within an ion's own shell, which colour many such crystals, are missing.", "HSE06 can hold up moments and open a false gap in a compound of a 4d or 5d metal that is really a metal, as many ruthenates and molybdates are.", "The remaining notes are on the crystal's structure and ground state.", "The crystal's relaxation moved far from the starting structure.", "The crystal's relaxation began in space group C2/c with 16 atoms in the primitive cell, and didn't keep that symmetry.", "The magnetic order is undecided, since the lowest states are too close to rank with confidence.", "Without a U, the gap in r²SCAN of a compound with moments on an open d shell can be several times too narrow.", "The ground state leaves out spin–orbit coupling, which is strong on Ru, and can change or remove the moments, and with them the order and any gap."]}, "run_times": {"this_property": ["HSE06 single point with band energies (32 atoms, 24 k-points, bands at 5 k-points, spin-polarised): 3.8 min on 16 vCPUs (Intel Xeon).", "PBEsol+U single point (32 atoms, 8 k-points, spin-polarised): 29 s on 4 vCPUs (Intel Xeon).", "PBEsol+U single point (32 atoms, 8 k-points, spin-polarised): 20 s on 16 vCPUs (Intel Xeon).", "PBEsol+U search for the lowest filling of the orbitals (32 atoms, 8 k-points, spin-polarised, light settings): 3.6 min on 4 vCPUs (Intel Xeon).", "HSE06 single point with band energies (32 atoms, 24 k-points, bands at 5 k-points, spin-polarised): 21 min on 16 vCPUs (Intel Xeon).", "r²SCAN single point with independent-particle optics (32 atoms, 120 k-points, 103 empty bands, k·p interpolation between the k-points, spin-polarised): 2.1 h on 16 vCPUs (Intel Xeon).", "r²SCAN single point with independent-particle optics (32 atoms, 120 k-points, 1 k-point for the optics, 56 empty bands, spin-polarised): 22 min on 4 vCPUs (Intel Xeon).", "Together these used 42 vCPU-hours."]}}